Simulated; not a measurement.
{"formula": "MnAlSi", "space_group": "Pnma", "property": "refractive index and optical absorption", "method": {"name": "r²SCAN by independent particles, moved to HSE06's gap, without excitons, local fields, phonons or spin–orbit coupling", "program": "dft"}, "notes": ["The onsets share the error of HSE06's gap. In our tests on eight compounds of Cr, Fe, Co or Ni without moments, HSE06's gap was always wider than the measured one, by 0.5 to 2.3 eV, about as much as it lay above plain r²SCAN's.", "Coordinates of k are in the reciprocal axes of the conventional cell.", "The remaining notes are on the crystal's structure and ground state.", "In an intermetallic compound, boride, carbide or silicide of a transition metal, the gap in r²SCAN can be too wide as well as too narrow."], "caution": "Some of these results are doubtful; see the notes after them.", "structure": {"cell": {"a": 6.014, "b": 3.022, "c": 7.819}, "sites": [["Mn", "4c", 0.1238, 0.25, 0.2446], ["Al", "4c", 0.1275, 0.25, 0.5877], ["Si", "4c", 0.1246, 0.25, 0.9047]], "relaxed_in": "r²SCAN", "starting_structure": "a calculated one from the Open Quantum Materials Database"}, "values": {"refractive_index_at_long_wavelengths": 3.9, "electronic_permittivity": 15.2, "refractive_index_at_589_nm": 4.39, "refractive_index_at_589_nm_by_polarisation": {"along a": 4.34, "along b": 4.29, "along c": 4.54}, "birefringence_at_long_wavelengths": 0.14, "birefringence_at_589_nm": 0.253, "abbe_number": null, "onset_of_direct_absorption_at_1_per_μm_eV": 2.43, "onset_above_band_gap_eV": 0.5, "onset_of_direct_absorption_at_10_per_μm_eV": 2.71, "direct_absorption_at_589_nm_per_μm": 0, "efficiency_of_an_ideal_solar_cell_0.5_μm_thick_by_direct_absorption_percent": 11.1}, "ground_state": {"method": "r²SCAN", "program": "dft", "energy_above_hull_meV_per_atom": 62, "magnetic_order": "none"}, "notes_on_the_results": {"notes": ["The shift to HSE06's gap, of 1.14 eV, is probably set by d or f levels. It would then be false for the other transitions, and this spectrum far from the real one.", "Every transition is moved up by 1.14 eV, which makes the least direct gap 2.21 eV, as in HSE06. The band gap in HSE06 is 1.93 eV, and without phonons nothing is absorbed between the two.", "The transition across r²SCAN's least direct gap, at a point near k = (0, 0.23, 0), is forbidden or nearly so: its Kane energy 2|p|²/m is under 0.01 eV. The first transition at that point whose mean Kane energy is 1 eV or more lies 1.68 eV higher.", "Some polarisation reaches 1 per μm at 2.38 eV, and at 2.46 eV all of them do, a spread of 0.09 eV. By axis, it is first reached at 2.46 eV along a, 2.46 eV along b and 2.38 eV along c.", "Up to 9 eV, the mean ε₂, smoothed, has peaks of 21 at 3.9 eV and 29 at 5.5 eV.", "The mean index rises by 0.6498 from 656 to 486 nm, for an Abbe number of 5.2, which doesn't count, since the crystal absorbs at or near those wavelengths.", "Sunlight (AM1.5G) offers 16.2 mA/cm² above the band gap of 1.93 eV, of which a film 500 nm thick on a mirror, with no reflection at its front, absorbs 7.5 by direct transitions. With only the radiative loss of a perfect absorber with that gap, a film's efficiency would be 11.1%. That is as uncertain as the absorption near the edge.", "The shift exceeds the gap that it corrects, so the strength of the absorption near the edge is uncertain.", "The remaining notes are on the crystal's structure and ground state.", "The crystal lies 62 meV per atom above another structure of this formula, one from our own calculations in space group P4/nmm."], "on_the_method": {"known_error": "In our test on pyrite, in which so large a shift was set by d levels, this method put the edge of absorption over 1 eV too high."}}, "run_times": {"this_property": ["HSE06 single point with band energies (12 atoms, 162 k-points, bands at 8 k-points): 74 s on 16 vCPUs (Intel Xeon).", "r²SCAN single point with independent-particle optics, 2 runs (12 atoms, 240 k-points): 19 s (1 k-point for the optics, 36 empty bands) and 10 min (53 empty bands) on 4 vCPUs (Intel Xeon).", "Together these used 61 vCPU-minutes."]}}